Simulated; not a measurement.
{"formula": "LuNiAl2", "space_group": "Cmcm", "property": "plasma frequency and Fermi velocity", "method": {"name": "r²SCAN", "program": "The DFT code and BoltzTraP2 26.3.1", "known_error": "In our tests on 28 metals, its plasma frequencies missed the measured ones by 13% in the median and were mostly too high, most of all in the magnets Fe and FeSn, at 1.7 and 2.6 times the measured."}, "notes": ["BoltzTraP2 interpolated the bands from 684 irreducible k-points. The sums over the Fermi surface are at 300 K, without spin–orbit coupling. The plasma frequency is Drude's, unscreened. All electrons are taken to have one mean free path λ, which isn't calculated. Correlations that make electrons heavier are left out."], "structure": {"cell": {"a": 4.014, "b": 9.84, "c": 6.779}, "sites": [["Lu", "4c", 0, 0.0634, 0.25], ["Ni", "4c", 0, 0.786, 0.25], ["Al", "8f", 0, 0.3467, 0.0536]], "relaxed_in": "r²SCAN", "starting_structure": "a calculated one from the Materials Project"}, "values": {"plasma_frequency_eV": 4.19, "rms_fermi_velocity_1e5_m_per_s": 5.47, "resistivity_times_mean_free_path_1e-16_ohm_m2": 16.7, "lowest_plasma_frequency_eV": 3.33, "highest_plasma_frequency_eV": 5.09, "resistivity_times_mean_free_path_along_best_axis_1e-16_ohm_m2": 11.6, "resistivity_times_mean_free_path_along_worst_axis_1e-16_ohm_m2": 25.1}, "ground_state": {"method": "r²SCAN", "program": "dft", "energy_above_hull_meV_per_atom": 0, "magnetic_order": "none"}, "notes_on_the_results": {"notes": ["The plasma frequency is 5.09 eV along a, 3.95 along b and 3.33 along c, with a root mean square of 4.19. On their own k-mesh, these sums have 0.38 states per eV and atom at the Fermi level.", "The resistivity times λ is 11.6 × 10⁻¹⁶ Ω m² along a, 18.6 along b and 25.1 along c, with a harmonic mean of 16.7."]}, "run_times": {"this_property": ["r²SCAN single point with band energies (8 atoms, 320 k-points, bands at 108 k-points): 27 s on 4 vCPUs (AMD EPYC).", "r²SCAN single point with band energies, 4 runs (8 atoms, 320 k-points): from 9 s (bands at 320 k-points) to 23 s (bands at 684 k-points) on 16 vCPUs (AMD EPYC), summing to 52 s.", "BoltzTraP2, band interpolation and Boltzmann transport, 3 runs (8 atoms, 4 bands): from 5 s (108 irreducible k-points) to 7 s (684 irreducible k-points) on 4 vCPUs (AMD EPYC), summing to 18 s.", "Together these used 17 vCPU-minutes."]}}